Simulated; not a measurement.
{"formula": "Sr2AuN", "space_group": "Cmcm", "property": "orbital make-up of the electronic states", "method": {"name": "r²SCAN, with Löwdin's projections of the states", "program": "our DFT code", "known_error": "In our tests on 61 crystals, our DFT code and VASP agreed within 0.05 eV on a centre and 1 point on a share nine times in ten, but another choice of orbitals often changes a share by 10 to 60% of itself, and typically moves a centre by 0.1 eV, or by 0.3 for an early metal's d and 0.7 for a metal's p."}, "notes": ["Our DFT code projects the states on free atoms' orbitals, made orthogonal by Löwdin's method, and our own script averages over energy, so counts and shares are approximate.", "A shell's centre is the mean energy of the middle 80% of its filled states, over all its element's atoms, and its marks are the means around their 10% and 90% points. Its count includes its share of the bonds, so a formally empty shell has one too.", "What a shell has below the lowest energy that is counted, as in the 2s bands of N, O and F, is left out, so its count can be short.", "Energies are from the Fermi level, and states are counted down to −12 eV. A shell may have gaps between its marks, so its centre is a mean and needn't be a level. Weight in a distant band can pull a mark far out, and the centre too.", "Densities of states are of both spins, and are converged to about 5%, except beside narrow peaks and in dips. Those at the Fermi level are averaged over about 0.1 eV, so beside a steep edge they take in its tail.", "The rest of the states lies in shells that aren't named, such as most elements' outer s, or in no orbital, as between the atoms. Most metals' empty p shells aren't projected on, so their neighbours' counts and shares take in part of that weight.", "The empty d shell of Sr is projected on for the shares, and not for the counts.", "The d shell of Sr is wide enough to take in part of the neighbours' states, so its weight at the Fermi level can be too high.", "These states are calculated without spin–orbit coupling, which would split Au 5d."], "caution": "The crystal's structure or ground state is in some doubt; see the notes after the results.", "structure": {"cell": {"a": 3.751, "b": 19.074, "c": 5.254}, "sites": [["Sr", "4c", 0, 0.1003, 0.25], ["Sr", "4c", 0, 0.2855, 0.25], ["Au", "4c", 0, 0.4602, 0.25], ["N", "4c", 0, 0.6921, 0.25]], "relaxed_in": "r²SCAN", "starting_structure": "a measured one from the Crystallography Open Database"}, "values": {"filled_shells": {"Au 5d": {"electrons_per_atom": 9.9, "centre_eV": -3.98, "lower_mark_eV": -4.7, "upper_mark_eV": -3.2}, "N 2p": {"electrons_per_atom": 4.8, "centre_eV": -0.83, "lower_mark_eV": -1.6, "upper_mark_eV": -0.4}}, "states_at_the_fermi_level_per_eV_per_atom": 0.082, "mean_states_per_eV_per_atom_in_ranges_from_the_fermi_level": {"−1.5 to 0 eV": 0.92, "−0.3 to 0 eV": 0.22, "0 to 0.3 eV": 0.081, "0 to 1.5 eV": 0.26}, "shares_at_the_fermi_level_percent": {"N 2p": 45, "Sr 4d": 26, "Au 5d": 1, "the rest": 28}, "states_at_the_fermi_level_per_eV_per_atom_of_its_element": {"Sr 4d": 0.043, "Au 5d": 0.005, "N 2p": 0.15}}, "ground_state": {"method": "r²SCAN", "program": "our DFT code", "energy_above_hull_meV_per_atom": 3, "magnetic_order": "none"}, "notes_on_the_results": {"notes": ["Within 1.5 eV of the Fermi level the density of states, per eV and atom and averaged over about 0.1 eV, is highest (1.97) at −0.65 eV. It stays above half of that from −1.03 to −0.43 eV. Within 1.5 eV of the Fermi level it is lowest (0.053) at +0.05 eV.", "The remaining notes are on the crystal's structure and ground state.", "The ground state's bands, in r²SCAN, touch or overlap only slightly, and that functional can close a real gap."]}, "run_times": {"this_property": ["Our DFT code, r²SCAN single point with density of states, 2 runs (8 atoms, 384 k-points, 4,212-point k-mesh for the density of states): 20 to 38 s each on 16 vCPUs.", "Of these, the runs added for the analysis of the shells used 5.3 vCPU-minutes.", "Of these, the runs added for the analysis of the Fermi level used 10 vCPU-minutes."]}}